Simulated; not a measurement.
{"formula": "Ca4YS5", "space_group": "I4/mmm", "property": "surface energy and work function", "of": {"face": "(0 0 1)", "termination": "CaS, with CaS at 2.85 Å and YS at 5.65 Å beneath it as cut"}, "method": {"name": "r²SCAN on a slab", "program": "dft", "known_error": "In our r²SCAN tests, work functions were 0.2 eV too low on average and up to 0.7 (37 faces of 16 crystals), and five elements' mean surface energies within 21% of measurement; compounds' are untested."}, "notes": ["The surface stress is rough: in our test on one face of a metal, it went from 0.8 to 1.9 N/m with the mesh and the thickness.", "The cut breaks 12.6 Ca–S (2.85 Å) bonds per nm², for the two new faces together.", "The slab is bare and stoichiometric. A learned potential (PET-OMat) chose its cut and starting positions, from which r²SCAN relaxed it. A reconstruction may have been missed, and no other thickness was tried."], "values": {"surface_energy_J_per_m2": 0.51, "work_function_eV": 2.25, "tensile_surface_stress_averaged_over_directions_N_per_m": 1.1, "outer_atoms_move_out_from_slab_middle_A": {"S": 0.03, "Ca": -0.08}}, "structure": {"cell": {"a": 3.989, "c": 28.32}, "sites": [["Ca", "4e", 0, 0, 0.1997], ["Ca", "4e", 0, 0, 0.4003], ["Y", "2a", 0, 0, 0], ["S", "2b", 0, 0, 0.5], ["S", "4e", 0, 0, 0.0981], ["S", "4e", 0, 0, 0.3004]], "relaxed_in": "r²SCAN", "starting_structure": "a calculated one from the Alexandria database", "slab": {"atoms": 10, "thickness_A": 14.2, "surface_cell": {"a": 3.99, "b": 3.99, "gamma": 90.0}}}, "ground_state": {"method": "r²SCAN", "program": "dft", "energy_above_hull_meV_per_atom": 10, "magnetic_order": "none"}, "run_times": {"this_property": ["The learned potential PET-OMat, first guess at the structure, which DFT may not use (10 atoms): 10 s on 4 vCPUs (Intel Xeon).", "The learned potential PET-OMat, screening and relaxations of candidate slabs, 3 runs (at most 112 atoms): from 41 s (1 face) to 3.4 min (14 faces) on 16 vCPUs (AMD EPYC), summing to 5.2 min.", "r²SCAN relaxation in a fixed cell, 5 runs (cell with vacuum): from 6 s (10 atoms, 100 k-points, 4 steps) to 2.5 min (60 atoms, 15 k-points, 5 steps) on 16 vCPUs, summing to 7.0 min.", "r²SCAN single point (10 atoms, 196 k-points, cell with vacuum): 22 s on 4 vCPUs (Intel Xeon).", "r²SCAN single point, 8 runs: from 16 s (10 atoms, 952 k-points) to 4.2 min (60 atoms, 28 k-points, cell with vacuum) on 16 vCPUs, summing to 9.3 min.", "Together these used 5.8 vCPU-hours.", "These runs were for 5 cuts of its faces together."]}}